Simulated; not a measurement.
{"material": "amorphous Lu₀.₈Si₀.₂O₁.₆ on GaN", "family": "amorphous insulators on GaN and silicon carbide", "design": {"channel": "GaN", "host": "Lu", "guest": "Si", "share": 0.2, "nitrogen": 0}, "what": "band alignment of amorphous Lu₀.₈Si₀.₂O₁.₆ on GaN(0001)", "method": "The line-up is the mean of 10 stacks in r²SCAN, and the insulator's edges are the median of 6 vibrating cells in dielectric-dependent PBE0. All were quenched with the learned potential PET-MAD. The channel's edges are HSE06's, with spin–orbit coupling. The code is our DFT code, but for the channel's lattice and spin–orbit shift and the permittivity, which are VASP's. The interfaces are abrupt, with no interlayer. A stack has a gap if r²SCAN gives it over 0.3 eV at its one k-point. The others are averaged in, and the barriers are unsound if they are the majority. The optical permittivity is from r²SCAN in VASP.", "check_against_measurements": {"summary": "Barriers for holes were compared with 18 photoemission values from three groups, mostly of simple oxides on GaN. A change of insulator within one group's values was 0.63 eV off, against 1.03 eV for predicting no change, but among the metal oxides alone it was hardly better than predicting no change. Barriers for electrons failed the same check (1.6 eV off, no better than no change), and oxynitrides, the interface's own dipole and the other properties are unchecked.", "properties": {"barrier for holes": {"bar": "missed, with an error in a change of 0.63 eV, where 0.5 was allowed and predicting no change gives 1.03", "least_change_taken_as_resolved": "0.65 eV"}}, "failed": {"barrier for electrons": "an error in a change of 1.63 eV, against a bar of 0.50 and 1.60 for predicting no change"}}, "known_limit": "Against 12 measured cases on GaN and SiC, ten of this method's conduction edges were within about 0.8 eV, as often high as low. MgO's was about 3 eV too low, and that of an oxide of Al and Ti 1.5 eV too high. So a change in the barrier for electrons between insulators was no better than predicting none.", "caveats": ["By our own rule, a cell is partly crystallised if its cations' strongest Bragg peak is over half a perfect crystal's. Glassy ones have 0.15 to 0.4 of it, and some lie between.", "The hybrid's gaps of these glasses can miss those of real films by about 2 eV either way. Silica's is 9.9 eV against a measured 8.9 (Afanas'ev and Stesmans, 2000), and MgO's barriers on GaN are 2.3 eV for holes and 0.1 for electrons, against a measured 1.2 and 2.8 (Supardan and colleagues, 2019)."], "percent_of_stacks_with_a_gap": 100.0, "channel_gap_ev": 3.154, "values": {"electron_barrier_ev": 1.908, "hole_barrier_ev": 1.029, "insulator_gap_ev": 6.092, "density_g_cm3": 7.93, "optical_permittivity": 3.351}, "standard_errors_of_sampling": {"electron_barrier_ev": 0.159, "hole_barrier_ev": 0.151, "insulator_gap_ev": 0.13, "density_g_cm3": 0.054, "optical_permittivity": 0.019}, "partly_crystallised_but_counted_with_the_rest": {"stacks": "1 of 10", "cells_of_the_glass": "0 of 6"}, "definitions": "The barrier for holes is the channel's valence edge less the insulator's, and that for electrons is the insulator's conduction edge less the channel's. By our own rule, the glass's valence edge passes over one filled level for every 20 anions, which in oxides usually puts it 0.2 to 0.7 eV under the highest, and with nitrogen can put it further. Its conduction edge passes over up to as many empty levels that are spread over fewer than ten atoms.", "run_times": ["r²SCAN and HSE06 on the channel's crystal in our DFT code (4 atoms): 11 s on 16 vCPUs (Intel Xeon).", "melt, quench and vibrations of the glass with PET-MAD, 6 runs (104 atoms): 1,004 to 2,505 s each on 4 vCPUs (AMD EPYC, Intel Xeon).", "r²SCAN relaxation of the glass in our DFT code, 6 runs (104 atoms): 158 to 762 s each on 16 vCPUs (AMD EPYC, Intel Xeon).", "levels of the glass in our DFT code, once with HSE06 and twice with dielectric-dependent PBE0, 6 runs (104 atoms): 435 to 1,070 s each on 16 vCPUs (AMD EPYC, Intel Xeon).", "melt and quench of the insulator on the channel with PET-MAD, 10 runs (281 atoms): 891 to 1,695 s each on 16 vCPUs (AMD EPYC, Intel Xeon).", "r²SCAN relaxation of the stack in our DFT code, 10 runs (371 atoms): 471 to 1,704 s each on 16 vCPUs (Intel Xeon)."]}